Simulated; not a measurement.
{"formula": "NiTe6O13", "space_group": "R-3", "property": "band gap", "method": {"name": "HSE06, without phonons or spin–orbit coupling, but for the values that name the coupling", "program": "dft", "known_error": "In our tests on 44 magnetic insulators of 3d metals, HSE06 missed the measured gap, mostly an edge of absorption, by 0.7 eV on average, and was usually too wide."}, "notes": ["HSE06's band edges were sought on its k-mesh, at points where the ground state's bands lie at or near their edges, and where its own levels pointed to a narrower gap. So a place that symmetry doesn't fix is usually taken from those bands, and is only rough.", "Excitations within a partly filled d shell can absorb light far below this gap.", "That is with the moments along c, and is only an estimate, since a magnet's band edges may be other states in the two methods.", "Coordinates of k are in the reciprocal axes of the conventional cell.", "The remaining notes are on the crystal's structure and ground state.", "r²SCAN+U can choose the wrong magnetic order, or give one to a crystal that really has none."], "structure": {"cell": {"a": 10.181, "c": 19.047}, "sites": [["Ni", "6c", 0, 0, 0.243], ["Te", "18f", 0.0637, 0.2331, 0.9089], ["Te", "18f", 0.0829, 0.238, 0.4047], ["O", "6c", 0, 0, 0.4127], ["O", "18f", 0.0028, 0.2528, 0.5523], ["O", "18f", 0.0551, 0.1936, 0.8127], ["O", "18f", 0.0554, 0.1833, 0.0698], ["O", "18f", 0.0932, 0.8894, 0.3066]], "relaxed_in": "r²SCAN+U (U = 2.4 eV on Ni)", "starting_structure": "a measured one from the Crystallography Open Database"}, "values": {"band_gap_eV": 4.19, "gap_type": "indirect", "valence_top_at": "near k = (0.41, 0.17, 0.51)", "conduction_bottom_at": "zone-boundary point k = (0, 0, 1.5)", "least_direct_gap_eV": 4.25, "least_direct_gap_at": "near k = (0.41, 0.17, 0.25)", "band_gap_with_spin_orbit_eV": 4.12, "sizes_of_the_largest_moments_within_atomic_spheres_μB": {"Ni": 1.74}}, "ground_state": {"method": "r²SCAN+U", "program": "dft", "energy_above_hull_meV_per_atom": 7, "band_gap_eV": 3.43, "band_gap_with_spin_orbit_eV": 3.36, "magnetic_order": "antiferromagnetic"}, "notes_on_the_results": {"notes": ["The gap with spin–orbit coupling is HSE06's, less the 0.07 eV that the coupling takes from the gap in r²SCAN+U on this structure."]}, "run_times": {"this_property": ["HSE06 single point with band energies (40 atoms, 16 k-points, bands at 6 k-points, spin-polarised): 2.8 min on 32 vCPUs (AMD EPYC)."]}}